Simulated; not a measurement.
{"formula": "Zr2Fe3Co", "space_group": "R-3m", "property": "magnetic ground state among collinear orders", "method": {"name": "r²SCAN", "program": "dft", "known_error": "On metals of V to Ni other than oxides and halides in our tests, it told rightly whether a magnet has a net moment or is an antiferromagnet in 82 of 96, made strong magnets' net moments 14% too large on average, and gave moments to 13 of 22 that have no magnetic order. Its competing phases and elements may have used any of our builds. Put on one zero, their energies agreed within 0.13 meV per atom in nine of ten, but about one magnetic run in fifty ended in another state."}, "notes": ["The moments are spins alone, and a site's is that within a sphere whose radius is about 0.4 of its atom's shortest bond.", "Moments that are too large can reverse the polarisation's sign, as they do in iron.", "r²SCAN puts the magnetic metals Cr, Fe and Co too low in energy beside many of their compounds, so one that has been made can seem unstable, most of all where that element is among its competing phases.", "In our tests r²SCAN made most magnetic metals' net moments too large, a few by over half. A weak moment can be several times too large, and even a large one may not be real."], "caution": "Some of these results are doubtful; see the notes after them.", "structure": {"cell": {"a": 5.02, "c": 12.193}, "sites": [["Zr", "6c", 0, 0, 0.3747], ["Fe", "9d", 0.5, 0, 0.5], ["Co", "3a", 0, 0, 0]], "relaxed_in": "r²SCAN", "starting_structure": "a calculated one from the Alexandria database"}, "values": {"magnetic_order": "ferrimagnetic", "kind_of_order_is_decided_in_this_method": true, "net_moment_μB_per_formula_unit": 7.0, "magnetisation_T": 0.92, "site_moments_μB": {"Zr": -0.6, "Fe": 2.59, "Co": 1.69}, "spin_polarisation_at_fermi_level_percent": -7, "list_of_orders": [{"order": "parallel spins on Fe and Co with Zr opposed", "energy_meV_per_magnetic_atom": 0}, {"order": "spins opposed in half of the Co–Fe pairs at 2.50 Å, none of the Fe–Fe pairs at 2.51 Å and all at 4.31 Å (1.0 μB on Co)", "energy_meV_per_magnetic_atom": 110}, {"order": "spins opposed in 1/6 of the Co–Fe pairs at 2.50 Å, 1/3 of the Fe–Fe pairs at 2.51 Å and 1/3 at 4.31 Å", "energy_meV_per_magnetic_atom": 115}]}, "ground_state": {"method": "r²SCAN", "program": "dft", "energy_above_hull_meV_per_atom": 24}, "notes_on_the_results": {"notes": ["By their coarse meshes of k-points, the list's energies can be several meV off.", "The polarisation is averaged over about 0.1 eV, and is negative since it favours the minority spin.", "This is the lowest state found from 12 collinear starts. The list's distances and energies, per Fe or Co atom, are from rougher runs with fewer k-points, on the structure relaxed from parallel spins. With the two compared states relaxed and with the full k-points, the best other state whose large spins aren't parallel lies 95 meV per Fe or Co atom higher. The list leaves out further states, from +196 up."]}}